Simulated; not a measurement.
{"material": "a (100) superlattice of anatase TiO₂ and ZrO₂, with 2 and 2 planes of cations in turn, stress-free", "wanted": "its permittivity, soft modes and gap, as a capacitor's dielectric", "series": ["a (hkl) superlattice of anatase TiO₂ and ZrO₂, with 2 and 2 planes of cations in turn, stress-free: the layers' plane changes", "a (100) superlattice of anatase TiO₂ and ZrO₂, stress-free: the number of planes of each changes", "a (100) superlattice of anatase TiO₂ and another oxide, with 2 and 2 planes of cations in turn, stress-free: that oxide changes"], "method": "Plane-wave PAW DFT in VASP 6.6.1 (a patched build, r10), at 0 K and without spin, in a neutral periodic cell, Ti₈Zr₈O₃₂. It has a cutoff of 600 eV, mostly the GW potentials, a correction for Pulay stress, and 4 k-points, moved a quarter of a step off Γ. The learned potential PET-MAD searched for distortions from 34 shaken starts, and PBEsol relaxed its lowest 2 minima and went on from the lowest. Each functional relaxed the atoms and the lattice itself, and went on downhill wherever a vibration at Γ was unstable, alone or with a strain, whose stiffness was taken from the learned potential. So only distortions with this cell's period were tried. Force constants are by central differences: along all 141 directions in PBEsol, and along the soft and polar ones (27 in r²SCAN+rVV10 and 28 in the LDA) in the others, with PBEsol's between the rest. Optical permittivities and Born charges are by perturbation theory, which VASP doesn't have for meta-GGAs. So each permittivity that is labelled r²SCAN+rVV10 has that functional's structure and forces, but PBEsol's optical part and Born charges on that structure. For fields of 1 MV/cm, the atoms are relaxed at fixed strain under the field's forces on their zero-field Born charges, with the symmetry that the field leaves. Gaps are on a finer mesh through Γ. A hybrid's is for the r²SCAN+rVV10 structure, as PBEsol's gap there plus the hybrid's change from it on a coarse mesh. The dielectric-dependent hybrid is PBE0 with its share of exact exchange set to 1 over PBEsol's mean optical permittivity there.", "definitions": "Permittivities are relative and at fixed strain, for one domain with classical ions at 0 K, and have no part from moving walls, hopping defects or carriers. a, b and c are the conventional axes of the ideal anatase structure, as this cell deforms them. Where it shears them, values along a, b and c are along the three perpendicular directions that lie nearest to them. A mean is a third of the trace. A numerical range is for every force constant being 0.1 eV/Å² stiffer or softer, and a permittivity is given as over a value where a direction that carries a dipole is too flat to resolve. The permittivity between two fields is the change in electric displacement over the change in field, each applied to the relaxed cell. An axis's soft mode is the lowest transverse vibration that gives at least a tenth of the ions' permittivity along it, or else the one that gives most. Where several give about a tenth, a slight change in the forces can change which that is. A negative frequency is an imaginary one. A polar distortion is one that allows a polarisation which the ions on their ideal sites wouldn't, and may be only a dopant's off-centring. Shifts are from the nearest ideal sites, less the anions' mean shift. Their polarisation has no part from the electrons, and includes that of the atoms that move around a dopant or vacancy, which isn't ferroelectricity. Space groups hold within 0.012 Å, and coordinations are Hoppe's effective ones. A cell's framework is the bonds of the cations on Ti's sites, up to 1.3 times each one's mean length. The cell counts as its phase while it keeps most of the ideal framework's bonds, gains few others, and keeps roughly its shape, so it may be tilted, distorted, or rebuilt around a dopant.", "known_errors": ["Against measurements, where the first method is judged by marks that were set beforehand. In these checks alone, a cell with any polar distortion counts as having a 1/ε of 0, since none of the measured crystals is ferroelectric.", "1/ε of rutile, anatase, SnO₂ and GeO₂ at room temperature, in r²SCAN+rVV10, PBEsol and the LDA: 7 values are off by a mean 27%, 31% and 21%, or with signs −23%, −31% and −19% (mark 20%). That misses.", "1/ε of rutile, titanates and BaZrO₃ under 50 K, in r²SCAN+rVV10, PBEsol and the LDA: 6 values are off by a mean 32%, 49% and 31%, or with signs −27%, −49% and −2.7% (mark 20%). That misses.", "1/ε between undoped oxides or their axes, in r²SCAN+rVV10, PBEsol and the LDA: 20 changes are off by 23%, 24% and 26% of their mean size (mark 50%); the sign is right in 20, 20 and 20 of 20 (mark 80%). That passes. Scored again afterwards, with each polar cell's own permittivity: 20 changes are off by 24%, 26% and 26% of their mean size; the sign is right in 20, 19 and 20 of 20.", "SrTiO₃'s permittivity between ±1 MV/cm at room temperature, from a fit that is probably extrapolated, and which of two directions in rutile a field lowers more, in r²SCAN+rVV10, PBEsol and the LDA: 1 value is off by 39%, 54% and 17%, or with signs 39%, 54% and 17% (mark 30%); the sign is right in 1, 1 and 1 of 1 (mark 100%). That misses.", "Undoped oxides' soft modes at room temperature, in r²SCAN+rVV10, PBEsol and the LDA: 11 values are off by a mean 17%, 27% and 15%, or with signs −14%, −27% and −9% (mark 15%). That misses.", "Undoped oxides' lattice constants at room temperature, in r²SCAN+rVV10, PBEsol and the LDA: 12 values are off by a mean 0.2%, 0.3% and 1.2%, or with signs −0.2%, −0.3% and −1.2% (mark 0.5%). That passes.", "Undoped oxides' optical permittivity, which for the first method is PBEsol's on its structure, in r²SCAN+rVV10, PBEsol and the LDA: 7 values are off by a mean 15%, 16% and 15%, or with signs 15%, 16% and 15% (mark 10%). That misses.", "Undoped oxides' gaps, mostly optical ones, in HSE06, the dielectric-dependent hybrid, r²SCAN+rVV10, PBEsol and the LDA: 18 values are off by a mean 8%, 6%, 29%, 42% and 40%, or with signs −2.6%, 3.0%, −29%, −42% and −40% (mark 10%); 11 changes are off by 38%, 20%, 38%, 48% and 43% of their mean size (mark 50%); the sign is right in 10, 11, 10, 9 and 10 of 11 (mark 80%). That passes.", "No superlattice has a check against measurements.", "A ferroelectric cell's permittivity is that of one frozen domain. So a dopant or strain that makes it more polar can lower it here, and yet raise it at room temperature, by bringing the Curie point nearer. No such permittivity has a check against measurements.", "A finer k-mesh moved a soft mode's force constant by up to 0.1 eV/Å² in rutile, anatase and SrTiO₃, which is about 3% of a permittivity of 100, and 30% of one of 1,000. Equivalent axes can differ by as much. Four cases were repeated whole on finer meshes, which moved their gaps by under 1%.", "In the first 63 repeats in Quantum ESPRESSO, with other potentials, PBEsol's 1/ε differed by a median 3%. Soft crystals differed more: KTaO₃'s permittivity was about 330 here and 2,500 there, and BaO's 109 and 75.", "The learned potential slightly favours polar forms. Of the first 135 cells that were searched again from another seed, two ended lower, by 1 and 4 meV per formula unit. "], "doubts": ["Some of these results are doubtful; see the notes after them."], "static_permittivity_normal_to_the_layers": {"r²SCAN+rVV10": 27.3, "PBEsol": 27.8, "LDA": 25.8}, "static_permittivity_along_a_b_c": {"r²SCAN+rVV10": [27.3, 57.1, 25.4], "PBEsol": [27.8, 40.3, 28.6], "LDA": [25.8, 73.6, 21.9]}, "mean_static_permittivity": {"r²SCAN+rVV10": 36.6, "PBEsol": 32.2, "LDA": 40.4}, "principal_static_permittivities": {"r²SCAN+rVV10": [21.3, 27.3, 61.3], "PBEsol": [19.9, 27.8, 48.9], "LDA": [21.9, 25.8, 73.6]}, "optical_permittivity_along_a_b_c": {"PBEsol on the r²SCAN+rVV10 structure": [5.63, 5.34, 5.16], "PBEsol": [5.59, 5.27, 5.15], "LDA": [5.64, 5.46, 5.21]}, "normal to the layers": {"static_permittivity's_numerical_range": {"r²SCAN+rVV10": [27.1, 27.5], "PBEsol": [27.6, 28.0], "LDA": [25.6, 26.0]}, "permittivity_between_fields_of_±1_MV_per_cm": {"r²SCAN+rVV10": 27.3, "PBEsol": 27.8, "LDA": 25.8}, "polarisation_gained_in_each_field_uC_per_cm2": {"r²SCAN+rVV10": [2.33, 2.33], "PBEsol": [2.37, 2.37], "LDA": [2.19, 2.19]}, "energy_stored_in_each_field_J_per_cm3": {"r²SCAN+rVV10": [1.16, 1.16], "PBEsol": [1.19, 1.19], "LDA": [1.09, 1.09]}}, "soft_mode_along_a_b_c_per_cm": {"r²SCAN+rVV10": [253, 83, 185], "PBEsol": [245, 191, 191], "LDA": [257, 77, 273]}, "its_share_of_the_ions'_permittivity": {"r²SCAN+rVV10": [0.39, 0.2, 0.22], "PBEsol": [0.28, 0.42, 0.36], "LDA": [0.4, 0.29, 0.45]}, "the_cell's_lowest_and_highest_optical_vibration_per_cm": {"PBEsol": [32, 828]}, "gap_eV": {"r²SCAN+rVV10": 3.18, "PBEsol": 2.8, "LDA": 2.77, "HSE06": 4.35, "dielectric-dependent hybrid": 4.49}, "dielectric-dependent_hybrid's_share_of_exact_exchange": 0.186, "space_group": {"r²SCAN+rVV10": "P2/c", "PBEsol": "P2/c", "LDA": "Pc, barely polar"}, "a_b_c_A": {"r²SCAN+rVV10": [3.858, 3.938, 10.183], "PBEsol": [3.85, 3.936, 10.183], "LDA": [3.833, 3.88, 10.113]}, "angles_deg": {"r²SCAN+rVV10": [89.2, 90.0, 90.0], "PBEsol": [88.8, 90.0, 90.0], "LDA": [89.9, 90.0, 90.0]}, "volume_per_formula_unit_A3": {"r²SCAN+rVV10": 38.67, "PBEsol": 38.57, "LDA": 37.61}, "mean_polar_shift_of_Ti_along_a_b_c_A": {"r²SCAN+rVV10": [0.0, 0.0, 0.0], "PBEsol": [0.0, 0.0, 0.0], "LDA": [0.0, -0.001, 0.001]}, "polarisation_of_the_ions'_shifts_by_formal_charges_uC_per_cm2": {"r²SCAN+rVV10": 0.0, "PBEsol": 0.0, "LDA": 0.3}, "saddles_that_it_left": {"LDA": ["P2/c, with a vibration of 38i per cm, for a gain of 0.28 meV per formula unit"]}, "what_explains_them_in_r²SCAN+rVV10": {"by_element": {"Ti": {"mean_bond_A": 1.963, "shortest_bond_A": 1.871, "coordination": 5.5, "largest_shift_A": 0.1, "mean_PBEsol_born_charge_along_a_b_c_e": [5.74, 5.73, 5.42]}, "Zr": {"mean_bond_A": 2.065, "shortest_bond_A": 2.026, "coordination": 5.9, "largest_shift_A": 0.06, "mean_PBEsol_born_charge_along_a_b_c_e": [6.32, 5.68, 5.18]}, "O": {"largest_shift_A": 0.12, "mean_PBEsol_born_charge_along_a_b_c_e": [-3.01, -2.85, -2.65]}}, "framework's_bonds": {"ideal": 96, "lost": 0, "new": 0}, "valence_edge": {"over_the_mean_potential_at_the_oxygen_cores_eV": 121.97, "elements'_shares": {"O": 0.98}}, "conduction_edge": {"over_the_mean_potential_at_the_oxygen_cores_eV": 125.15, "elements'_shares": {"Ti": 0.82, "Zr": 0.12, "O": 0.05}}}, "changes": {"from": "anatase TiO₂, stress-free", "1000 over the mean static permittivity": {"r²SCAN+rVV10": 6.3, "PBEsol": 11.7, "LDA": 2.3, "methods_agree_on_the_sign": "yes"}, "the gap, in eV": {"r²SCAN+rVV10": 0.63, "PBEsol": 0.66, "LDA": 0.66, "HSE06": 0.66, "dielectric-dependent hybrid": 0.99, "methods_agree_on_the_sign": "yes"}}, "r²SCAN+rVV10_structure": {"cell_A": [[7.715, 0.0, 0.0], [0.0, 7.875, 0.057], [0.0, 0.067, 10.182]], "fractional_positions": {"Ti": "0.0052 0.9954 0.0083; 0.2448 0.2454 0.5083; 0.0052 0.2546 0.2417; 0.2448 0.0046 0.7417; 0.0052 0.4954 0.0083; 0.2448 0.7454 0.5083; 0.0052 0.7546 0.2417; 0.2448 0.5046 0.7417", "Zr": "0.4942 0.0025 0.9972; 0.7558 0.2525 0.4972; 0.4942 0.2475 0.2528; 0.7558 0.9975 0.7528; 0.4942 0.5025 0.9972; 0.7558 0.7525 0.4972; 0.4942 0.7475 0.2528; 0.7558 0.4975 0.7528", "O": "0.0040 0.9975 0.1997; 0.2460 0.2475 0.6997; 0.0132 0.2568 0.4543; 0.2368 0.0068 0.9543; 0.2460 0.0025 0.5503; 0.0040 0.2525 0.0503; 0.2368 0.2432 0.2957; 0.0132 0.9932 0.7957; 0.0040 0.4975 0.1997; 0.2460 0.7475 0.6997; 0.0132 0.7568 0.4543; 0.2368 0.5068 0.9543; 0.2460 0.5025 0.5503; 0.0040 0.7525 0.0503; 0.2368 0.7432 0.2957; 0.0132 0.4932 0.7957; 0.4963 0.9983 0.2057; 0.7537 0.2483 0.7057; 0.4877 0.2537 0.4594; 0.7623 0.0037 0.9594; 0.7537 0.0017 0.5443; 0.4963 0.2517 0.0443; 0.7623 0.2463 0.2906; 0.4877 0.9963 0.7906; 0.4963 0.4983 0.2057; 0.7537 0.7483 0.7057; 0.4877 0.7537 0.4594; 0.7623 0.5037 0.9594; 0.7537 0.5017 0.5443; 0.4963 0.7517 0.0443; 0.7623 0.7463 0.2906; 0.4877 0.4963 0.7906"}}, "notes_on_the_results": {"doubts": ["In the LDA a vibration is so flat that the space group, and the directions of any tilts or polarisation, aren't settled."]}, "run_times": ["a search with the learned potential PET-MAD (48 atoms): 170 s on 16 vCPUs (AMD EPYC).", "PBEsol relaxation in VASP, 3 runs (48 atoms): 382 to 657 s each on 32 vCPUs (AMD EPYC, Intel Xeon).", "PBEsol forces on displaced atoms in VASP, 2 runs (48 atoms): 2,005 to 2,953 s each on 32 vCPUs (AMD EPYC, Intel Xeon).", "r²SCAN+rVV10 relaxation in VASP, 2 runs (48 atoms): 1,528 to 1,587 s each on 32 vCPUs (Intel Xeon).", "PBEsol permittivity and Born charges by perturbation theory in VASP, 2 runs (48 atoms): 1,539 to 2,332 s each on 32 vCPUs (AMD EPYC).", "r²SCAN+rVV10 forces on displaced atoms in VASP, 3 runs (48 atoms): 1,603 to 1,684 s each on 32 vCPUs (AMD EPYC, Intel Xeon).", "r²SCAN+rVV10 relaxation under constant forces in VASP (48 atoms): 1,461 s on 32 vCPUs (AMD EPYC).", "r²SCAN+rVV10 levels on a fine mesh in VASP (48 atoms): 1,270 s on 32 vCPUs (AMD EPYC).", "PBEsol relaxation under constant forces in VASP (48 atoms): 280 s on 32 vCPUs (AMD EPYC).", "PBEsol levels on a fine mesh in VASP, 2 runs (48 atoms): 968 to 1,239 s each on 32 vCPUs (AMD EPYC).", "LDA relaxation in VASP, 2 runs (48 atoms): 704 to 1,086 s each on 32 vCPUs (AMD EPYC).", "LDA forces on displaced atoms in VASP, 6 runs (48 atoms): 229 to 1,947 s each on 32 vCPUs (AMD EPYC, Intel Xeon).", "LDA permittivity and Born charges by perturbation theory in VASP (48 atoms): 2,054 s on 32 vCPUs (AMD EPYC).", "LDA relaxation under constant forces in VASP (48 atoms): 416 s on 32 vCPUs (AMD EPYC).", "LDA levels on a fine mesh in VASP (48 atoms): 665 s on 32 vCPUs (AMD EPYC).", "HSE06 single point in VASP (48 atoms): 1,535 s on 32 vCPUs (AMD EPYC).", "dielectric-dependent hybrid single point in VASP (48 atoms): 1,779 s on 32 vCPUs (AMD EPYC)."]}